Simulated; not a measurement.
{"formula": "Sr4Zn3F14", "space_group": "P-62m", "property": "surface energy and band edges", "of": {"face": "(0 0 0 1)", "terminations": ["SrF3, with Zn3F5 at 1.89 Å beneath it as cut", "Sr2F3, with SrF3 at 1.66 Å beneath it as cut"]}, "method": {"name": "r²SCAN on a slab", "program": "dft"}, "notes": ["Those differ slightly, which adds to the error of any difference between the runs, and can by itself fail a check.", "The cut breaks 22.7 Sr–F (2.48 to 2.66 Å) bonds per nm², for the two new faces together.", "The slab's two sides differ, so its energy and stress are their means, and any pair of numbers is in the order of the terminations.", "The slab is bare and stoichiometric. A learned potential (PET-OMat) chose its cut.", "The remaining notes are on the crystal's structure and ground state.", "The gap of a halide in r²SCAN is typically 25 to 35% too narrow, by our tests."], "caution": "Some of these results are doubtful; see the notes after them.", "structure": {"cell": {"a": 6.763, "c": 7.115}, "sites": [["Sr", "2c", "1/3", "2/3", 0], ["Sr", "2e", 0, 0, 0.2382], ["Zn", "3g", 0.4582, 0, 0.5], ["F", "2d", "1/3", "2/3", 0.5], ["F", "3f", 0.7333, 0, 0], ["F", "3g", 0.7586, 0, 0.5], ["F", "6i", 0.3903, 0, 0.2325]], "relaxed_in": "r²SCAN", "starting_structure": "a measured one from the Crystallography Open Database", "slab": {"atoms": 63, "thickness_A": 21.3, "surface_cell": {"a": 6.76, "b": 6.76, "gamma": 60.0}}}, "values": {"mean_surface_energy_J_per_m2": null, "ionisation_energy_eV": null, "electron_affinity_eV": null}, "ground_state": {"method": "r²SCAN", "program": "dft", "energy_above_hull_meV_per_atom": 6, "magnetic_order": "none"}, "notes_on_the_results": {"notes": ["As cut, the slab has an electric field inside, from a polar cut or from charge that passes between its sides, and it wasn't relaxed. Another termination of this face needn't have one. Such a field tilts a slab's levels, and makes its energy depend on its thickness. So its figures are unreliable, and none is given as a value.", "The remaining notes are on the crystal's structure and ground state.", "The crystal's relaxation began in space group Cm with 21 atoms in the primitive cell, and ended within 0.03 Å of the higher symmetry of space group P-62m."], "on_the_method": {"known_error": "None applies, since it gives no value."}}, "run_times": {"this_property": ["The learned potential PET-OMat, first guess at the structure, which DFT may not use (21 atoms): 11 s on 4 vCPUs (Intel Xeon).", "The learned potential PET-OMat, screening and relaxations of candidate slabs, 4 runs (at most 128 atoms): from 45 s (1 face) to 8.3 min (13 faces) on 16 vCPUs, summing to 12 min.", "r²SCAN single point, 16 runs: from 15 s (21 atoms, 72 k-points) to 8.9 min (126 atoms, 36 k-points, cell with vacuum) on 16 vCPUs (AMD EPYC), summing to 29 min.", "r²SCAN single point, 5 runs: from 22 s (21 atoms, 36 k-points) to 37 s (42 atoms, 4 k-points, cell with vacuum) on 4 vCPUs (AMD EPYC), summing to 2.4 min.", "r²SCAN relaxation in a fixed cell, 6 runs (cell with vacuum): from 51 s (42 atoms, 9 k-points, 9 steps) to 3.1 min (126 atoms, 6 k-points, 8 steps) on 16 vCPUs (AMD EPYC), summing to 9.0 min.", "r²SCAN single point with band energies, 3 runs (cell with vacuum): from 76 s (63 atoms, 9 k-points, bands at 20 k-points) to 3.9 min (126 atoms, 6 k-points, bands at 14 k-points) on 16 vCPUs (AMD EPYC), summing to 6.9 min.", "r²SCAN single point with band energies (21 atoms, 3×3×3 k-mesh, bands at 1 k-point): 18 s on 4 vCPUs (AMD EPYC).", "HSE06 single point with band energies (21 atoms, 3×3×3 k-mesh, bands at 4 k-points): 50 s on 16 vCPUs (AMD EPYC).", "HSE06 single point, 3 runs (4 k-points, cell with vacuum): from 12 min (42 atoms) to 99 min (84 atoms) on 16 vCPUs (AMD EPYC), summing to 2.1 h.", "r²SCAN single point, 2 runs (63 atoms, cell with vacuum): 70 s (9 k-points) and 4.8 min (64 k-points) on 16 vCPUs (AMD EPYC).", "Together these used 51 vCPU-hours.", "These runs were for 6 cuts of its faces together."]}}